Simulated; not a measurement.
{"formula": "SnO2", "space_group": "P4_2/mnm", "property": "point defect", "of": {"defect": "Na on Sn's site"}, "method": {"name": "r²SCAN supercell at one k-point, searched from several starting structures in PBEsol, corrected for its size, and set against HSE06's band edges, with the energies of the states that are stable or nearly so from a larger supercell of 144 atoms", "program": "VASP 6.6.1, with our DFT code for the band edges and the permittivity, and pydefect 0.10.1 for the correction", "known_error": "This sort of defect wasn't checked systematically, but donors' levels deeper than 0.1 eV were 0.4 eV from measured ones on average, and anion vacancies' 0.6 eV, and localised holes were up to 0.8 eV too deep; formation energies were 0.5 eV off for Schottky and Frenkel pairs, nearly all in halides, and a like calculation of neutral oxygen vacancies was 0.8 eV off; those tests had no larger supercell."}, "notes": ["Charges from +1 to −3 were calculated, in a supercell of 72 atoms whose images lie 9.5 Å apart. There, at one mean-value k-point, away from Γ, VASP relaxed 23 defect structures with PBEsol, and then, with r²SCAN, the best at each charge that the defect held. A relaxation stops, often at its first step in the second functional, once it is predicted to gain under 4 meV more in the first or 8 meV in the second, and that gain is counted. One that runs out of steps may have up to 50 meV left. The size correction (after Kumagai and Oba) uses a static permittivity of 9.6 to 11.9 by axis.", "O₂ is taken as no richer than at 1000 K and 1 bar, and all else is at 0 K.", "The remaining notes are on the crystal's structure and ground state.", "The gap of an oxide of Zn, Cd, In or tetravalent Sn in r²SCAN is often half the real one."], "caution": "Some of these results are doubtful; see the notes after them.", "structure": {"cell": {"a": 4.76, "c": 3.201}, "sites": [["Sn", "2a", 0, 0, 0], ["O", "4f", 0.3059, 0.3059, 0]], "relaxed_in": "r²SCAN", "starting_structure": "a measured one from the Crystallography Open Database"}, "values": {"host_band_gap_eV": 2.84, "stable_charges": [0, -1, -2, -3], "further_charges_may_be_stable": true, "transition_levels": [{"charges": "0/-1", "above_valence_band_eV": 0.99, "below_conduction_band_eV": 1.85}, {"charges": "-1/-2", "above_valence_band_eV": null, "below_conduction_band_eV": null}, {"charges": "-2/-3", "above_valence_band_eV": 2.1, "below_conduction_band_eV": 0.74, "kind": "hole localised at the defect"}], "formation_energy_with_fermi_level_at_valence_band_top_eV": {"0": 7.01, "-1": 8.0, "-2": 9.41, "-3": 11.51}, "formation_energy_with_fermi_level_in_mid_gap_eV": 6.57, "growth_for_these_energies": {"favours_the_defect": "most", "chemical_potentials_from_elements_at_0_K_eV": {"Na": -2.42, "Sn": -3.41}, "in_equilibrium_with": ["O₂ gas at 1000 K and 1 bar", "solid Na₂SnO₃ from the Materials Project"]}, "unpaired_electrons": {"0": 1, "-1": 2, "-2": 1, "-3": 0}}, "ground_state": {"method": "r²SCAN", "program": "our DFT code", "energy_above_hull_meV_per_atom": 0, "magnetic_order": "none"}, "notes_on_the_results": {"notes": ["Aligned by the mean electrostatic potential, HSE06's valence-band top lies 0.90 eV below r²SCAN's, and its conduction-band bottom 0.15 eV above r²SCAN's, whose gap is 1.80 eV with the supercell's settings. These values leave out spin–orbit coupling, which hardly changes the ground state's gap. Unless it is said below, a deep level stays put while those edges move, so its depth changes by that edge's shift.", "With r²SCAN, VASP also relaxed the states that are stable or nearly so in a larger supercell, of 144 atoms whose images lie 13.5 Å apart, and corrected them likewise. That changed their energies by 0.00 eV at +1, −0.04 eV at 0, −0.01 eV at −1, +0.05 eV at −2, +0.12 eV at −2 with the hole trapped and +0.16 eV at −3. The results include those changes, while the structures, the relaxation that follows a capture and any other state's energy are the first cell's. Counting from the valence-band top, the first cell alone gave (+1/0) at 0.88 eV; (0/−1) at 0.96 eV; (−1/−2) unsettled at 1.28 eV; (−2/−3) at 2.06 eV. Not all of that is settled. A still larger cell might move the formation energy by up to as much again, either way.", "The level (−1/−2) isn't settled, since if the localised hole comes out too deep, it comes out too near the valence band. The crossing (−1/−3) doesn't depend on that, and lies 1.76 eV above the valence-band top. At the level (−2/−3) the hole is localised on a single O (one with 1 Na and 2 Sn neighbours). Its energy is taken from the orbital that it empties, in the distorted cell with that orbital filled, since r²SCAN would spread it out, and moves with the valence-band top from r²SCAN to HSE06.", "At a charge of −3, it has 6 O at 2.15 to 2.22 Å, where Sn had 6 O at 2.06 Å. At a charge of −1, with two unpaired electrons and 74% of the atoms' spin on six O, it has 6 O at 2.14 to 2.21 Å, where Sn had 6 O at 2.06 Å. At a charge of 0, with one unpaired electron and 74% of the atoms' spin on two O, it has 6 O at 2.06 to 2.35 Å, where Sn had 6 O at 2.06 Å, and lies 0.3 Å off the site, and one O atom has moved 1.3 Å off its site, and two O have formed a bond of 1.37 Å. At a charge of +1, with four unpaired electrons and 73% of the atoms' spin on six O, it has 6 O at 2.13 to 2.21 Å, where Sn had 6 O at 2.06 Å. At a charge of −2 the defect has the localised hole. 84% of its orbital is on one O. The O's 2 bonds to Sn, of 1.96 to 1.98 Å, lengthen by 0.11 Å, and its bond to Na, of 2.22 Å, lengthens by 0.06 Å.", "At a charge of 0 the defect can capture an electron from the conduction-band bottom, which frees 1.85 eV. Its luminescence isn't settled, since with the atoms held the charge of −1 didn't stay on the defect, so these numbers are only for information. The atoms then move, by 7.5 amu^½ Å in mass-weighted distance, and give 2.92 eV to phonons, which is more than that, so it gives off no light. Of that relaxation, 0.12 eV is the correction for the cell's size, mostly for the ions' polarisation beyond it. The motion and its forces are only those within the cell. By the forces that set off that motion, the phonons' mean energy is 11 meV, and so the Huang–Rhys factor is 263. The two states' parabolas cross 0.10 eV up, which is the classical barrier to capture without light. Any error in HSE06's gap passes into these energies.", "At a charge of +1, but for the move of the valence-band top to HSE06's, holes are bound hardly more deeply than in the perfect crystal, if at all, and may lie on the host. So that charge isn't counted. By this method a hole also traps itself in the perfect crystal, by 0.19 eV, so no more than the rest of its depth binds it to the defect. Whether a charge more positive than 0 is stable isn't known, since that turns on an energy that this method can't give.", "These numbers aren't settled, and are only for information. With the Fermi level at the valence-band top, the formation energy came out at 6.17 eV at a charge of +1. Counted from the valence-band top, the runs put the level (+1/0) at 0.84 eV and the level (−1/−2) at 1.41 eV.", "The size correction reaches 2.3 eV in the first supercell, so the energy at a charge of −3 is less sure. Each charge's spin was chosen at a k-point that splits degenerate levels, and in PBEsol unless another came close there, so a higher one may be the true one. Only the nearest neighbours are listed, so longer bonds may be left out. HSE06 often makes so wide a gap too narrow, by a few tenths of an eV or, in the widest, by over 2 eV, so levels may lie further from one edge or both than is given, and one just inside the true gap may be missed. The edges' error also passes into the formation energies of charged states, and of those with a shallow or localised carrier.", "This defect has no settled list of stable charges in HSE06 or DD-RSH-CAM, so the functionals aren't compared on those, or on whether it has donor or acceptor levels. Of the levels that can be compared, (−2/−3) differs most: r²SCAN, HSE06 and DD-RSH-CAM put it 74%, 61% and 75% of the way up their gaps, and differ by 14% of the gap. Levels that aren't settled in r²SCAN, HSE06 or DD-RSH-CAM are left out of this comparison, and the functionals may differ more on those. These results aren't independent: each hybrid starts from r²SCAN's structures and spins and tries no other charge, and r²SCAN takes HSE06's band edges.", "Across a series of dopants on Sn's site in this crystal, r²SCAN, HSE06 and DD-RSH-CAM only partly agree on the trend of the levels that all three give as values. Among 12 dopants, 15 pairs of those levels have the same charges and lie at least 5% of the gap apart in some functional, and all three put 10 of these pairs in the same order. That leaves out any level that one of them doesn't settle, on which they may agree less. On whether a dopant can turn positive, negative, both or neither anywhere in the gap, they agree for 8 of the 12 whose stable charges all three give."]}, "run_times": {"this_property": ["Our DFT code, r²SCAN single point (6 atoms, 175 k-points): 2 s on 4 vCPUs (AMD EPYC).", "Our DFT code, HSE06 single point (6 atoms, 175 k-points): 9 s on 16 vCPUs (AMD EPYC).", "Our DFT code, r²SCAN single point with band energies (6 atoms, 250 k-points, bands at 4 k-points): 5 s on 4 vCPUs (AMD EPYC).", "Our DFT code, r²SCAN DFPT Γ-point phonons, permittivity and Born charges with their ground state (6 atoms, 192 k-points, further k-points of its own for the field's response): 4 s on one H100 GPU.", "pydefect, finite-size charge corrections, 38 runs: 2 to 5 s each on 4 vCPUs, summing to 1.8 min.", "Its runs, timed or not, include those on the perfect crystal, and any on an element, but not those behind its hull of competing phases."]}}